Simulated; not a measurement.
{"title": "Al(CH₃)₃(g) + H* → Al(CH₃)₂* + CH₄(g), at a surface N adatom on H-covered GaN(0001)-2×2 with N adatoms", "sort": "exchange with a surface group", "process": "epitaxy on GaN from the vapour, or its doping, pretreatment or contamination", "equation": "Al(CH₃)₃(g) + H* → Al(CH₃)₂* + CH₄(g)", "surface": "H-covered GaN(0001)-2×2 with N adatoms: the face that ends in Ga, with one adatom over a hollow and one rest atom in each 2×2 unit. Each dangling bond bears H. The site is a surface N atom. In the equation, * marks a group on the surface.", "molecules": ["trimethylaluminium"], "series": [{"series": "exchange with a surface group, as the reaction changes (crystal: GaN; face: (0001)-2×2 with N adatoms; cover of the other sites: H; at a surface N adatom)", "what_changes": "the reaction", "here": "Al(CH₃)₃(g) + H* → Al(CH₃)₂* + CH₄(g)"}, {"series": "exchange with a surface group, as the face changes (reaction: Al(CH₃)₃(g) + H* → Al(CH₃)₂* + CH₄(g); crystal: GaN; cover of the other sites: H)", "what_changes": "the face", "here": "(0001)-2×2 with N adatoms, at a surface N adatom"}, {"series": "exchange with a surface group, as the crystal changes (reaction: Al(CH₃)₃(g) + H* → Al(CH₃)₂* + CH₄(g); face: (0001)-2×2 with N adatoms; cover of the other sites: H; at a surface N adatom)", "what_changes": "the crystal", "here": "GaN"}], "method": {"slab": "The slab has 8 atomic layers, and was built at the bulk's r²SCAN+rVV10 lattice constants. Its lowest two layers are held, as is the underside's ending of H on three dangling bonds in four and BF₃ on the fourth. The top's reconstruction and cover were chosen, and weren't tested against others. For this record DFT relaxed all but the 45 held atoms of the slab's 126 (Ga₄₈B₃N₅₁H₁₅F₉), in a periodic cell of 11.01 by 11.01 Å at 120° (1.05 nm²) that is 27.5 Å high.", "dft": "Plane-wave PAW DFT in our DFT code, with a cutoff of 570 eV (around which the plane waves fade out), a 2×2 mesh of k-points shifted from Γ by 0.5 and 0.5 of a step, Gaussian smearing of 0.02 eV and a dipole correction. Each gas is one molecule in a box, at the same cutoff. Structures were converged on r²SCAN+rVV10's own forces, to 0.03 eV/Å unless a doubt says otherwise, by our optimiser, in which a learned potential only chooses the next point. Each energy is then a single point with a search for lower electronic states, magnetic ones included. The values in HSE06-D3(BJ), rev-vdW-DF2, RPBE and ωB97M-V are such single points on r²SCAN+rVV10's structures, and not those methods' own minima or saddles. RPBE has no dispersion term, so can put a state that dispersion binds, as it does a large adsorbed molecule, far too high.", "search": "Paths were searched with the potential PET-MAD (PET-MAD-S 1.6, learned from r²SCAN without spin), with D3(BJ) added. From 1 choice of reacting atoms it relaxed 112 poses with the bonds half made, tried to climb from 16 of them to saddles, and drove the bonds from 10 other starts, and found 26 paths, repeats included. 3 of the lowest paths were then tried in DFT. The record gives one that runs downhill from the gas if there is one, and otherwise the lowest, preferring those without side reactions. Each saddle has a negative curvature in DFT, and was followed down on both sides. A lower path, or another reaction altogether, may exist. Any barrier between the gas and the path's start wasn't searched for in DFT.", "zero_point_terms": "They are harmonic, from the vibrations of 18 atoms at and around the reacting bonds, with all the others held. Each is for r²SCAN+rVV10's own states, and needn't suit a method whose value is between others.", "warnings": "The optimiser's points go through the program's interface for dynamics, which can warn of a trajectory's energy whenever the search jumps to an unrelated structure. A real change of electronic state at a given structure shows against its single point, and is then listed as a doubt."}, "known_errors": ["This sort of step hasn't been checked against measurements. Where 17 of our saddles' energies from the gas were set against experiments, mostly for small molecules on silicon and metals, r²SCAN+rVV10 was off by 0.38 eV on average (70% of their mean size), and too low in 16. On the same structures the error was 0.30 eV (55%) in rev-vdW-DF2, 0.28 eV (51%) in RPBE.", "In 94 random steps of this kind, a second search with two to four times the tries found a path more than 0.1 eV lower, or one with no barrier, in 6, where barriers averaged 1.0 eV. Six slower ones hadn't ended, and neither search can find a mechanism that wasn't among its routes.", "On our structures, mostly of non-metals, VASP's single points repeated 133 of r²SCAN+rVV10's barriers to 0.008 eV on average (1% of their mean size), and 159 reaction energies to 0.012 eV (1%). A finer k-mesh moved such values by under 0.01 eV on average (under 1%), and by 0.17 eV at most.", "Energies are electronic ones, extrapolated to no smearing, with no zero-point, thermal or entropy terms and no spin–orbit coupling. They hold for this slab and coverage, and the slab's size wasn't varied for this case."], "doubts": ["Some of these results are doubtful; see the notes after them."], "reacting_bonds": {"site_and_mechanism": "the molecule's C atom bonds to the surface group's H atom, and the rest of the molecule stays on the surface", "bonds_to_form": ["C128–H125"], "bonds_to_break": ["Al127–C128", "N119–H125"], "pairs_that_the_search_drew_together": ["Al127–N119"]}, "outcome": "One saddle was found on the path.", "values": [{"quantity": "barrier", "definition": "The energy of the saddle less that of the path's start.", "eV": {"r²SCAN+rVV10": 0.94, "HSE06-D3(BJ)": 1.0, "rev-vdW-DF2": 0.85, "RPBE": 0.82, "ωB97M-V": 1.17}, "agreement": "The slab's 4 methods with dispersion span 0.32 eV, or 34% of r²SCAN+rVV10's value.", "zero_point_term_to_add_eV": {"r²SCAN+rVV10": -0.09}}, {"quantity": "saddle's energy from the gas", "definition": "The energy of the saddle less that of the reactants apart. It's negative where the saddle lies below the gas's level.", "eV": {"r²SCAN+rVV10": -0.1, "HSE06-D3(BJ)": -0.19, "rev-vdW-DF2": 0.05, "RPBE": 0.85, "ωB97M-V": 0.06}, "agreement": "The slab's 4 methods with dispersion disagree on the sign, and span 0.25 eV. RPBE, without dispersion, has the opposite sign to r²SCAN+rVV10.", "zero_point_term_to_add_eV": {"r²SCAN+rVV10": -0.06}}, {"quantity": "reverse barrier", "definition": "The energy of the saddle less that of the path's end.", "eV": {"r²SCAN+rVV10": 1.45, "HSE06-D3(BJ)": 1.46, "rev-vdW-DF2": 1.48, "RPBE": 1.6, "ωB97M-V": 1.65}, "agreement": "The slab's 4 methods with dispersion span 0.20 eV, or 14% of r²SCAN+rVV10's value.", "zero_point_term_to_add_eV": {"r²SCAN+rVV10": -0.12}}, {"quantity": "largest rise", "definition": "Each method's own largest rise from one state to a later one, between the reactants and the products, among the states that it calculated. In r²SCAN+rVV10 it's from the path's start to the saddle.", "eV": {"r²SCAN+rVV10": 0.94, "HSE06-D3(BJ)": 1.0, "rev-vdW-DF2": 0.85, "RPBE": 0.85, "ωB97M-V": 1.17}, "agreement": "The slab's 4 methods with dispersion span 0.32 eV, or 34% of r²SCAN+rVV10's value.", "zero_point_term_to_add_eV": {"r²SCAN+rVV10": -0.09}}, {"quantity": "adsorption energy", "definition": "The energy of the path's start less that of the reactants apart. It's negative where the gas binds. The value includes a change of the surface's own, in which Ga6–N119 parted. Only places near the reacting sites were searched.", "eV": {"r²SCAN+rVV10": -1.04, "HSE06-D3(BJ)": -1.2, "rev-vdW-DF2": -0.8, "RPBE": 0.03, "ωB97M-V": -1.12}, "agreement": "The slab's 4 methods with dispersion agree on the sign, and span 0.40 eV, or 38% of r²SCAN+rVV10's value.", "zero_point_term_to_add_eV": {"r²SCAN+rVV10": 0.03}}, {"quantity": "reaction energy", "definition": "The energy of the products apart less that of the reactants apart. It's negative where the step releases energy. The surface after was relaxed from this path's end, and may not be in its lowest form.", "eV": {"r²SCAN+rVV10": -1.28, "HSE06-D3(BJ)": -1.37, "rev-vdW-DF2": -1.21, "RPBE": -0.87, "ωB97M-V": -1.29}, "agreement": "The slab's 4 methods with dispersion agree on the sign, and span 0.16 eV, or 13% of r²SCAN+rVV10's value. RPBE, without dispersion, has the same sign as r²SCAN+rVV10.", "zero_point_term_to_add_eV": {"r²SCAN+rVV10": 0.02}}, {"quantity": "reaction energy before anything leaves", "definition": "The energy of the path's end less that of the reactants apart.", "eV": {"r²SCAN+rVV10": -1.55, "HSE06-D3(BJ)": -1.66, "rev-vdW-DF2": -1.43, "RPBE": -0.75, "ωB97M-V": -1.59}, "agreement": "The slab's 4 methods with dispersion agree on the sign, and span 0.23 eV, or 15% of r²SCAN+rVV10's value. RPBE, without dispersion, has the same sign as r²SCAN+rVV10.", "zero_point_term_to_add_eV": {"r²SCAN+rVV10": 0.06}}, {"quantity": "desorption energy of what leaves", "definition": "The energy of the products apart less that of the path's end. It includes the surface's relaxation afterwards, and no barrier to it was searched for.", "eV": {"r²SCAN+rVV10": 0.27, "HSE06-D3(BJ)": 0.29, "rev-vdW-DF2": 0.21, "RPBE": -0.12, "ωB97M-V": 0.3}, "agreement": "The slab's 4 methods with dispersion agree on the sign, and span 0.09 eV, or 33% of r²SCAN+rVV10's value. RPBE, without dispersion, has the opposite sign to r²SCAN+rVV10.", "zero_point_term_to_add_eV": {"r²SCAN+rVV10": -0.04}}], "rate_constants": {"about": "log₁₀ of rates in s⁻¹ over one saddle at one site, by harmonic transition-state theory. Each takes its method's energies, and r²SCAN+rVV10's quantum vibrations of the atoms that the zero-point terms cover, with those under 50 cm⁻¹ raised to that. The spread is that of the methods with dispersion. It isn't the whole error, since tunnelling, other paths, anharmonic motion and the other atoms' entropy are left out. None is given where a barrier is too low for the theory, or from a molecule that the method binds by under 3kT. They haven't been checked against measurements, and aren't rates of growth or etching.", "tables": [{"of": "From the gas over the saddle. It's for a free site and an ideal gas at 1 Torr, and holds while adsorbed molecules mostly desorb again. None is given where they would mostly fill the site.", "rates": [{"celsius": 700, "log10_per_second": {"r²SCAN+rVV10": 0.9, "HSE06-D3(BJ)": 1.4, "rev-vdW-DF2": 0.1, "RPBE": -4.0, "ωB97M-V": 0.1}, "spread_in_decades": 1.3}, {"celsius": 900, "log10_per_second": {"r²SCAN+rVV10": 0.9, "HSE06-D3(BJ)": 1.3, "rev-vdW-DF2": 0.3, "RPBE": -3.2, "ωB97M-V": 0.2}, "spread_in_decades": 1.1}, {"celsius": 1100, "log10_per_second": {"r²SCAN+rVV10": 0.9, "HSE06-D3(BJ)": 1.3, "rev-vdW-DF2": 0.4, "RPBE": -2.6, "ωB97M-V": 0.3}, "spread_in_decades": 1.0}]}, {"of": "From the path's start over the saddle. The molecule can desorb instead, so this doesn't rank gases by how readily they react.", "rates": [{"celsius": 700, "log10_per_second": {"r²SCAN+rVV10": 8.2, "HSE06-D3(BJ)": 7.9, "rev-vdW-DF2": 8.7, "RPBE": null, "ωB97M-V": 7.0}, "spread_in_decades": 1.7}, {"celsius": 900, "log10_per_second": {"r²SCAN+rVV10": 9.0, "HSE06-D3(BJ)": 8.7, "rev-vdW-DF2": 9.4, "RPBE": null, "ωB97M-V": 8.0}, "spread_in_decades": 1.4}, {"celsius": 1100, "log10_per_second": {"r²SCAN+rVV10": 9.6, "HSE06-D3(BJ)": 9.3, "rev-vdW-DF2": 9.9, "RPBE": null, "ωB97M-V": 8.7}, "spread_in_decades": 1.2}]}, {"of": "Backwards from the path's end over the saddle. The molecule can desorb instead, so this doesn't rank gases by how readily they react.", "rates": [{"celsius": 700, "log10_per_second": {"r²SCAN+rVV10": null, "HSE06-D3(BJ)": null, "rev-vdW-DF2": null, "RPBE": null, "ωB97M-V": 3.1}}]}]}, "states": {"about": "All of these are r²SCAN+rVV10's, unless a key names another method. An atom's number is its place in the cell, and a bonded neighbour is any atom within about 1.3 times the sum of the covalent radii, which at a saddle can be a mere contact. Energies count from the surface before the step, with any arriving gas far away. An imaginary wavenumber is from DFT's curvature along a direction that the optimiser's model gave, so its size is a lower limit. Stiff vibrations are the harmonic ones above 1300 cm⁻¹, of the atoms around the reacting bonds alone. A slab's gap and edges are those of the whole thin slab at its k-points, surface states and underside included, so they aren't the material's own. Those points omit Γ, so they can overstate even the slab's gap, and serve only to compare states. Where a molecule has no bound empty level, its LUMO is a state of its box. The dipole is the whole cell's, and is positive where its positive end is on top.", "in_order": [{"state": "the surface before the step", "is": "a minimum", "lengths_Å": {"N119–H125": 1.02}, "stiff_vibrations_per_cm": [3512], "bonded_neighbours_Å": {"N119": "H125 1.02, Ga10 2.06, Ga7 2.06, Ga6 2.06", "H125": "N119 1.02"}, "bader_charges_e": {"N119": -1.41, "H125": 0.37}, "gap_eV": {"r²SCAN+rVV10": 2.74, "HSE06-D3(BJ)": 3.58}, "band_edges_from_the_vacuum_eV": {"r²SCAN+rVV10": {"highest_filled": -5.55, "lowest_empty": -2.81}, "HSE06-D3(BJ)": {"highest_filled": -6.02, "lowest_empty": -2.44}}, "dipole_e_Å": 1.57}, {"state": "the arriving gas", "is": "a molecule of AlC₃H₉", "lengths_Å": {"Al127–C128": 1.95}, "bonded_neighbours_Å": {"Al127": "C132 1.95, C128 1.95, C136 1.95", "C128": "H130 1.09, H131 1.09, H129 1.10, Al127 1.95"}, "bader_charges_e": {"Al127": 2.35, "C128": -0.75}, "homo_lumo_gap_eV": {"r²SCAN+rVV10": 5.76, "HSE06-D3(BJ)": 6.41}}, {"state": "the path's start", "is": "a minimum", "energy_eV": -1.04, "lengths_Å": {"C128–H125": 2.68, "Al127–C128": 1.98, "N119–H125": 1.02, "Al127–N119": 1.98}, "bonded_neighbours_Å": {"N119": "H125 1.02, Al127 1.98, Ga10 2.01, Ga7 2.01", "H125": "N119 1.02", "Al127": "C128 1.98, C132 2.01, C136 2.01, N119 1.98", "C128": "H131 1.10, H129 1.10, H130 1.10, Al127 1.98"}, "bader_charges_e": {"N119": -1.56, "H125": 0.33, "Al127": 2.41, "C128": -0.69, "sum over the atoms from the gas": -0.01}, "gap_eV": {"r²SCAN+rVV10": 1.82, "HSE06-D3(BJ)": 2.72}, "dipole_e_Å": 0.73, "other_bonds_since_the_reactants": "Ga6–N119 parted"}, {"state": "the saddle", "is": "a saddle", "energy_eV": -0.1, "lengths_Å": {"C128–H125": 1.47, "Al127–C128": 2.14, "N119–H125": 1.32, "Al127–N119": 1.95}, "angles_deg": {"Al127–C128–H125": 53, "N119–H125–C128": 163}, "imaginary_wavenumber_per_cm": 1297, "bonded_neighbours_Å": {"N119": "H125 1.32, Al127 1.95, Ga10 2.07, Ga7 2.07, Ga6 2.17", "H125": "N119 1.32, Al127 1.72", "Al127": "H125 1.72, N119 1.95, C136 1.96, C132 1.97, C128 2.14", "C128": "H130 1.09, H129 1.09, H131 1.10, Al127 2.14"}, "bader_charges_e": {"N119": -1.71, "H125": 0.33, "Al127": 2.41, "C128": -0.58}, "gap_eV": {"r²SCAN+rVV10": 2.54, "HSE06-D3(BJ)": 3.4}, "dipole_e_Å": 1.34}, {"state": "the path's end", "is": "a minimum", "energy_eV": -1.55, "lengths_Å": {"C128–H125": 1.09, "Al127–C128": 3.38, "N119–H125": 3.37, "Al127–N119": 1.81}, "bonded_neighbours_Å": {"N119": "Al127 1.81, Ga10 2.06, Ga7 2.06, Ga6 2.09", "H125": "C128 1.09", "Al127": "N119 1.81, C136 1.95, C132 1.95", "C128": "H131 1.09, H129 1.09, H130 1.09, H125 1.09"}, "bader_charges_e": {"N119": -1.85, "H125": -0.01, "Al127": 2.38, "C128": -0.03}, "gap_eV": {"r²SCAN+rVV10": 2.75, "HSE06-D3(BJ)": 3.6}, "dipole_e_Å": 1.51}, {"state": "the surface after the step", "is": "a minimum", "lengths_Å": {"Al127–N119": 1.8}, "bonded_neighbours_Å": {"N119": "Al127 1.80, Ga10 2.06, Ga7 2.06, Ga6 2.09", "Al127": "N119 1.80, C136 1.95, C132 1.95"}, "bader_charges_e": {"N119": -1.85, "Al127": 2.38}, "gap_eV": {"r²SCAN+rVV10": 2.73, "HSE06-D3(BJ)": 3.58}, "band_edges_from_the_vacuum_eV": {"r²SCAN+rVV10": {"highest_filled": -5.73, "lowest_empty": -3.0}, "HSE06-D3(BJ)": {"highest_filled": -6.21, "lowest_empty": -2.63}}, "dipole_e_Å": 1.47}, {"state": "the leaving gas", "is": "a molecule of CH₄", "lengths_Å": {"C128–H125": 1.09}, "bonded_neighbours_Å": {"H125": "C128 1.09", "C128": "H129 1.09, H131 1.09, H130 1.09, H125 1.09"}, "bader_charges_e": {"H125": 0.0, "C128": 0.02}, "homo_lumo_gap_eV": {"r²SCAN+rVV10": 9.74, "HSE06-D3(BJ)": 10.18}}]}, "structures": {"about": "Positions in Å of the reacting groups and the atoms that hold them, with the vacuum along +z. The slab is periodic in its plane, so two bonded atoms may be printed a cell apart. The minima and saddles are r²SCAN+rVV10's.", "the path's start": "Ga6 3.69 3.15 16.10; Ga7 1.08 4.85 16.51; Ga10 3.52 6.26 16.51; N119 2.46 5.27 17.91; H125 2.93 4.45 18.31; Al127 1.96 6.12 19.63; C128 2.71 4.85 20.95; H129 2.28 3.84 20.86; H130 3.80 4.74 20.85; H131 2.54 5.17 21.98; C132 -0.05 6.09 19.60; H133 -0.52 6.89 20.18; H134 -0.46 6.18 18.58; H135 -0.44 5.14 20.01; C136 2.92 7.88 19.62; H137 3.85 7.83 20.20; H138 3.21 8.19 18.60; H139 2.34 8.71 20.03", "the saddle": "Ga6 3.59 3.32 16.39; Ga7 1.08 4.77 16.44; Ga10 3.59 6.21 16.44; N119 2.72 4.82 17.71; H125 3.08 4.17 18.79; Al127 2.27 5.53 19.46; C128 3.26 3.78 20.20; H129 2.80 2.79 20.13; H130 4.35 3.68 20.18; H131 3.02 4.14 21.21; C132 0.34 5.36 19.83; H133 0.08 5.53 20.88; H134 -0.25 6.08 19.25; H135 -0.02 4.35 19.57; C136 3.35 7.10 19.91; H137 4.42 6.91 19.72; H138 3.06 7.97 19.32; H139 3.27 7.41 20.96", "the path's end": "Ga6 3.58 3.34 16.43; Ga7 1.09 4.77 16.44; Ga10 3.58 6.20 16.44; N119 2.74 4.80 17.68; H125 3.38 1.88 19.24; Al127 2.68 4.87 19.48; C128 4.38 1.95 19.67; H129 4.91 1.02 19.48; H130 4.93 2.78 19.23; H131 4.29 2.10 20.75; C132 1.12 4.10 20.39; H133 1.30 3.85 21.44; H134 0.29 4.82 20.38; H135 0.76 3.20 19.89; C136 4.10 5.82 20.42; H137 5.08 5.62 19.98; H138 3.94 6.91 20.33; H139 4.15 5.60 21.49"}, "notes_on_the_results": {"doubts": ["Off the path, the search met a minimum at -2.14 eV in r²SCAN+rVV10, in which bonds have already changed (Ga10–C132 formed, and Al127–C132 parted). So there may be an easier way, and no value counts from it."]}, "run_times": ["relaxations with the learned potential PET-MAD and D3(BJ) (126 atoms): 47 s on 8 vCPUs (AMD EPYC).", "search for the step's paths with the learned potential PET-MAD and D3(BJ) (139 atoms): 1,133 s on 16 vCPUs (Intel Xeon).", "r²SCAN+rVV10 relaxation in our DFT code, with the learned potential PET-MAD choosing the steps, 4 runs (126 to 139 atoms): 64 to 142 s each on 16 vCPUs (AMD EPYC).", "r²SCAN+rVV10 single point in our DFT code, with a search for lower electronic states, 7 runs (126 to 139 atoms): 110 to 221 s each on 16 vCPUs (AMD EPYC).", "r²SCAN+rVV10 relaxation of a molecule in our DFT code, with the learned potential PET-MAD choosing the steps, 2 runs (5 to 13 atoms): 30 to 46 s each on 8 vCPUs (AMD EPYC).", "r²SCAN+rVV10 single point of a molecule in our DFT code, with a search for lower electronic states, 2 runs (5 to 13 atoms): 28 to 44 s each on 8 vCPUs (AMD EPYC).", "r²SCAN+rVV10 search for saddles and their ends in our DFT code, with the learned potential PET-MAD choosing the steps (139 atoms): 1,930 s on 16 vCPUs (AMD EPYC).", "rev-vdW-DF2 single point of a molecule in our DFT code, with a search for lower electronic states, 2 runs (5 to 13 atoms): 13 to 31 s each on 8 vCPUs (AMD EPYC).", "RPBE single point of a molecule in our DFT code, with a search for lower electronic states, 2 runs (5 to 13 atoms): 11 to 19 s each on 8 vCPUs (AMD EPYC).", "HSE06-D3(BJ) single point of a molecule in our DFT code, with a search for lower electronic states, 2 runs (5 to 13 atoms): 20 to 40 s each on 8 vCPUs (AMD EPYC).", "ωB97M-V single point of a molecule in our DFT code, with a search for lower electronic states, 2 runs (5 to 13 atoms): 57 to 93 s each on 8 vCPUs (AMD EPYC).", "rev-vdW-DF2 single point in our DFT code, with a search for lower electronic states, 2 runs (126 to 139 atoms): 88 to 146 s each on 16 vCPUs (AMD EPYC).", "RPBE single point in our DFT code, with a search for lower electronic states, 2 runs (126 to 139 atoms): 124 to 188 s each on 16 vCPUs (AMD EPYC, Intel Xeon).", "HSE06-D3(BJ) single point in our DFT code, with a search for lower electronic states, 2 runs (126 to 139 atoms): 28 to 30 s each on one H200.", "ωB97M-V single point in our DFT code, with a search for lower electronic states, 2 runs (126 to 139 atoms): 72 to 78 s each on one H200.", "rev-vdW-DF2 single points on 4 structures in our DFT code, with a search for lower electronic states (139 atoms): 449 s on 16 vCPUs (AMD EPYC).", "RPBE single points on 4 structures in our DFT code, with a search for lower electronic states (139 atoms): 491 s on 16 vCPUs (AMD EPYC).", "HSE06-D3(BJ) single points on 4 structures in our DFT code, with a search for lower electronic states (139 atoms): 111 s on one H200.", "ωB97M-V single points on 4 structures in our DFT code, with a search for lower electronic states (139 atoms): 238 s on one H200.", "r²SCAN+rVV10 force constants by finite differences in our DFT code, 6 runs (126 to 139 atoms): 408 to 2,528 s each on 16 vCPUs (AMD EPYC).", "r²SCAN+rVV10 force constants by finite differences in our DFT code, 2 runs (5 to 13 atoms): 86 to 387 s each on 8 vCPUs (AMD EPYC)."]}